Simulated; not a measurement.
{"formula": "CoNi4Ga5", "space_group": "P4/mmm", "property": "relaxed structure and formation energy", "method": {"name": "r²SCAN", "program": "dft", "known_error": "On magnetic metals in our tests, it missed measured formation enthalpies by 0.08 eV per atom and volumes by 2% on average. Its competing phases and elements may have used any of our builds. Put on one zero, their energies agreed within 0.13 meV per atom in nine of ten, but about one magnetic run in fifty ended in another state."}, "notes": ["A learned potential took the relaxation's first steps, and DFT finished it. No distortion of lower symmetry was looked for, except any that an order of spins or orbitals brings, so the crystal may be unstable against one.", "The hull is built from a list of measured and predicted phases of these elements, in the same method. Most of those were relaxed by a learned potential and then loosely by DFT, which in a few left the potential's cell as it was.", "In our tests the cohesive energies of 22 transition metals missed by 0.4 eV per atom on average, and a compound carries its elements' errors in proportion.", "The states at the Fermi level are averaged over about 0.1 eV.", "A label such as Ni1 counts that element's sites, in the structure's order.", "The formation energy is relative to ferromagnetic fcc Co (lower in r²SCAN than its usual form), ferromagnetic fcc Ni and α-Ga.", "Our list of phases has no other structure of this formula, so none was compared.", "r²SCAN puts the magnetic metals Cr, Fe and Co too low in energy beside many of their compounds, so one that has been made can seem unstable, most of all where that element is among its competing phases. In our tests, the formation energies of CoSb, Co₂P, Zr₂Co, HfCo₂, FeGe, FeSi and Cr₃Si lay about 0.1 to 0.2 eV per atom above measured ones, but those of Pt's alloys with Cr or Fe (CrPt₃, FePt, FePt₃ and Fe₃Pt) lay about as far below.", "r²SCAN can give a metal moments that are too large, or that the real one lacks, and can choose the wrong order."], "structure": {"cell": {"a": 2.888, "c": 14.245}, "sites": [["Co", "1a", 0, 0, 0], ["Ni", "2g", 0, 0, 0.1992], ["Ni", "2g", 0, 0, 0.3987], ["Ga", "1d", 0.5, 0.5, 0.5], ["Ga", "2h", 0.5, 0.5, 0.0979], ["Ga", "2h", 0.5, 0.5, 0.2994]], "relaxed_in": "r²SCAN", "before_relaxation": {"source": "a calculated one from the Alexandria database", "space_group": "P4/mmm", "cell": {"a": 2.924, "c": 14.435}, "sites": [["Co", "1a", 0, 0, 0], ["Ni", "2g", 0, 0, 0.1986], ["Ni", "2g", 0, 0, 0.3988], ["Ga", "1d", 0.5, 0.5, 0.5], ["Ga", "2h", 0.5, 0.5, 0.0983], ["Ga", "2h", 0.5, 0.5, 0.2995]]}}, "values": {"formation_energy_eV_per_atom": -0.325, "energy_above_hull_meV_per_atom": 49, "cohesive_energy_eV_per_atom": 4.08, "band_gap_eV": 0.0, "states_at_fermi_level_per_eV_per_atom": 0.39, "unenhanced_sommerfeld_coefficient_mJ_per_K2_per_mol_of_atoms": 0.91, "density_g_per_cm3": 8.98, "volume_Å3_per_atom": 11.88, "magnetic_order": "ferromagnetic", "kind_of_order_is_decided_in_this_method": true, "net_moment_μB_per_formula_unit": 0.85, "dimensions_of_bonding": 3, "is_polar": false, "nearest_neighbours_Å": {"Co–Ga": 2.47, "Ni–Ga": 2.48}, "neighbours": {"Co": "8 Ga at 2.47 Å, 2 Ni at 2.84 Å and 4 Co at 2.89 Å", "Ni1": "8 Ga (4 at 2.49 and 4 at 2.50 Å), 1 Co at 2.84 Å and 5 Ni (1 at 2.84 and 4 at 2.89 Å)", "Ni2": "8 Ga (4 at 2.48 and 4 at 2.50 Å) and 6 Ni (1 at 2.84 and 5 at 2.89 Å)", "Ga1": "8 Ni at 2.50 Å and 6 Ga (2 at 2.86 and 4 at 2.89 Å)", "Ga2": "4 Co at 2.47 Å, 4 Ni at 2.50 Å and 6 Ga (1 at 2.79, 1 at 2.87 and 4 at 2.89 Å)", "Ga3": "8 Ni (4 at 2.48 and 4 at 2.49 Å) and 6 Ga (1 at 2.86, 1 at 2.87 and 4 at 2.89 Å)"}, "lowest_mixture_of_other_formulas": [{"formula": "Ni2Ga3", "space_group": "P-3m1", "share_of_atoms": 0.5, "formation_energy_eV_per_atom": -0.426, "structure_is_from": "the Materials Project"}, {"formula": "NiGa", "space_group": "P6/mmm", "share_of_atoms": 0.4, "formation_energy_eV_per_atom": -0.402, "structure_is_by_analogy": true}, {"formula": "Co", "share_of_atoms": 0.1}], "energy_above_that_mixture_meV_per_atom": 49}, "notes_on_the_results": {"notes": ["The NiGa in the mixture lies 41 meV per atom below a measured form, which is in space group Pm-3m (COD 1523760).", "The relaxed crystal is itself among the listed phases, one from Alexandria."]}, "run_times": {"relaxation_and_ground_state": ["The learned potential PET-OMat, first guess at the structure, which DFT may not use (10 atoms): 8 s on 4 vCPUs (AMD EPYC).", "r²SCAN single point, 8 runs: from 10 s (10 atoms, 288 k-points, light settings) to 40 s (20 atoms, 144 k-points, spin-polarised, light settings) on 4 vCPUs (AMD EPYC), summing to 3.0 min.", "r²SCAN single point, 8 runs (spin-polarised): from 10 s (10 atoms, 864 k-points) to 44 s (40 atoms, 108 k-points, light settings) on 16 vCPUs (AMD EPYC), summing to 3.2 min.", "r²SCAN relaxation (10 atoms, 324 k-points, spin-polarised, 6 steps): 10 s on 16 vCPUs (AMD EPYC).", "r²SCAN single point with band energies (10 atoms, 784 k-points, bands at 198 k-points, spin-polarised): 21 s on 16 vCPUs (AMD EPYC).", "Together these used 71 vCPU-minutes."]}}